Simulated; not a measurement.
{"formula": "ScPd2Sn", "space_group": "Fm-3m", "property": "electron–phonon coupling and superconductivity", "method": {"name": "Harmonic phonons and their coupling to the electrons by linear response in r²SCAN, without spin–orbit coupling, and then the isotropic Eliashberg equations, with an assumed μ* of 0.13, the conventional value (arXiv:cond-mat/9604124), which we take at the phonons' root mean square energy", "program": "dft", "known_error": "In our tests on 39 superconductors it gave 0.3 to 5.5 times the measured transition temperature, and typically 1.3 times, on 20 its λ was typically 1.5 times the value inferred from experiment, and a few metals that hardly superconduct, or don't, got transitions of up to 12 K."}, "notes": ["The mesh of phonons stands for a supercell 14 Å wide. The electrons' smearing of 0.4 eV, with which the phonons were calculated, can hide a weak charge-density wave. For the sums over the Fermi surface, the phonons and their coupling were interpolated onto a much denser mesh.", "Our own script gets the gap at 0 K, which is Δ and not 2Δ, from the isotropic transition by Mitrović's fit, the coherence length from that gap, and the penetration depth from λ and the plasma energy, as means over directions for a crystal without defects."], "values": {"electron_phonon_coupling_lambda": 0.75, "lambda_by_the_element_that_moves": {"Sc": 0.05, "Pd": 0.58, "Sn": 0.13}, "three_lowest_branches_share_of_lambda_percent": 65, "most_strongly_coupled_share_of_the_zone_that_gives_half_of_lambda_percent": 37, "superconducting_temperature_K": 2.7, "superconducting_temperature_at_other_mu_star_K": {"0.10": 3.5, "0.16": 2.0}, "superconducting_temperature_anisotropic_K": 3.0, "superconducting_temperature_by_mcmillans_formula_K": 2.9, "superconducting_temperature_by_allen_and_dynes_formula_K": 3.0, "superconducting_gap_meV": 0.42, "gap_spread_percent": 79, "london_penetration_depth_nm": 58, "coherence_length_nm": 160, "sommerfeld_coefficient_with_phonon_enhancement_mJ_per_K2_per_mol_of_formula_units": 7.1, "states_of_both_spins_at_fermi_level_per_eV_per_atom": 0.43, "plasma_energy_eV": 4.5, "root_mean_square_fermi_speed_1e6_m_per_s": 0.57, "coupling_weighted_logarithmic_mean_phonon_energy_meV": 7.6, "coupling_weighted_root_mean_square_phonon_energy_meV": 9.8, "lambda_times_mean_square_phonon_energy_meV2": 72, "phonon_energy_below_which_half_of_lambda_lies_meV": 7.1, "highest_phonon_energy_meV": 28}, "measured": ["The measured resistivity is 86.38 μΩ cm, at 300 K, by the van der Pauw method, on a slice of an ingot (Johnson, thesis, 1984).", "The measured superconducting critical temperature is 2.25 K, by transport measurements (quoted by Guo et al., arXiv:1811.06401, 2018).", "A measured resistivity includes scattering by defects, and in a magnet by spins.", "Measured: electron–phonon coupling constant 0.52 (polycrystal, by McMillan's formula, inverted McMillan formula from Tc and the Debye temperature).", "Measured: superconducting temperature 2.25 K (BiF3 type)."], "structure": {"cell": {"a": 6.539}, "sites": [["Sc", "4a", 0, 0, 0], ["Pd", "8c", 0.25, 0.25, 0.25], ["Sn", "4b", 0.5, 0.5, 0.5]], "relaxed_in": "r²SCAN", "starting_structure": "a measured one from the Crystallography Open Database"}, "ground_state": {"method": "r²SCAN", "program": "dft", "energy_above_hull_meV_per_atom": 0, "magnetic_order": "none"}, "notes_on_the_results": {"notes": ["The anisotropic transition temperature is from equations that let the gap vary over the Fermi surface, and follow the density of states away from the Fermi level. At a quarter of that temperature, the middle 90% of the states at the Fermi level have gaps of 0.19 to 0.54 meV, a spread of 79% of their mean.", "With an eighth of the points on the mesh for the Fermi surface, λ comes out within 1%, and the transition within 0.1 K. The full mesh's density of states is within 3% of the converged one. The phonons' own mesh wasn't refined. The phonons were calculated directly at none of the wavevectors that would double the primitive cell, so an instability there could be missed."]}, "run_times": {"this_property": ["r²SCAN single point (4 atoms, 5×5×5 k-mesh): 4 s on 4 vCPUs (Intel Xeon).", "r²SCAN relaxation, 2 runs (4 atoms): 13 s (15×15×15 k-mesh, 2 steps) and 14 s (8×8×8 k-mesh, 3 steps) on 4 vCPUs (Intel Xeon).", "r²SCAN DFPT electron–phonon coupling with its ground state, Boltzmann resistivity and Eliashberg equations (4 atoms, 9×9×9 k-mesh, 3×3×3 q-mesh, 22×22×22 fine k- and q-mesh): 4.6 min on 16 vCPUs (AMD EPYC).", "Together these used 75 vCPU-minutes."]}}